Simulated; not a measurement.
{"formula": "Rb2MoI2Br4", "space_group": "C2/m", "property": "relaxed structure and formation energy", "method": {"name": "r²SCAN+U+rVV10 (U = 2.7 eV on Mo)", "program": "dft", "known_error": "On oxides and halides with a U in our tests, it missed measured formation enthalpies by 0.03 eV per atom and volumes by 2% on average. Its competing phases and elements may have used any of our builds. Put on one zero, their energies agreed within 0.13 meV per atom in nine of ten, but about one magnetic run in fifty ended in another state."}, "notes": ["A learned potential took the relaxation's first steps, and DFT finished it. No distortion of lower symmetry was looked for, except any that an order of spins or orbitals brings, so the crystal may be unstable against one.", "The values with spin–orbit coupling rest on a further run, with no atom moved and the spins started along c. All the others leave it out.", "The hull is built from a list of measured and predicted phases of these elements, in the same method. Most of those were relaxed by a learned potential and then loosely by DFT, which in a few left the potential's cell as it was.", "The energies of the metals with a U, and of O₂, F₂ and Cl₂, each have a shift that is fitted to measured formation enthalpies.", "The formation energy is relative to bcc Rb, Mo's fitted energy, solid I₂ and solid Br₂.", "Our list of phases has no other structure of this formula, so none was compared.", "Its gap is called direct or indirect in the zone of the magnetic cell, which is twice as large as the crystal's primitive cell and folds its bands.", "r²SCAN+U+rVV10 can choose the wrong magnetic order, or give one to a crystal that really has none."], "caution": "Some of these results are doubtful; see the notes after them.", "structure": {"cell": {"a": 13.573, "b": 7.45, "c": 7.481, "beta": 123.58}, "sites": [["Rb", "4i", 0.2491, 0, 0.7709], ["Mo", "2a", 0, 0, 0], ["I", "4i", 0.2475, 0, 0.277], ["Br", "8j", 0.0123, 0.2411, 0.7724]], "relaxed_in": "r²SCAN+U+rVV10 (U = 2.7 eV on Mo)", "before_relaxation": {"source": "a calculated one, made by putting other elements into a structure from the Materials Project or the Crystallography Open Database and relaxing it with the learned potential PET-OMat", "space_group": "C2/m", "cell": {"a": 13.644, "b": 7.833, "c": 7.913, "beta": 124.71}, "sites": [["Rb", "4i", 0.2483, 0, 0.7663], ["Mo", "2a", 0, 0, 0], ["I", "4i", 0.2476, 0, 0.2803], ["Br", "8j", 0.0165, 0.2306, 0.7894]]}}, "values": {"formation_energy_eV_per_atom": -1.187, "energy_above_hull_meV_per_atom": 74, "band_gap_eV": 0.63, "gap_is_direct": true, "least_direct_gap_eV": 0.63, "density_g_per_cm3": 4.43, "volume_Å3_per_atom": 35.02, "magnetic_order": "antiferromagnetic", "kind_of_order_is_decided_in_this_method": true, "net_moment_μB_per_formula_unit": 0.0, "formation_energy_with_spin_orbit_eV_per_atom": -1.181, "band_gap_with_spin_orbit_eV": 0.44, "dimensions_of_bonding": 3, "is_polar": false, "nearest_neighbours_Å": {"Mo–Br": 2.54, "Mo–I": 2.81, "Rb–I": 3.68}, "neighbours": {"Rb": "4 I (1 at 3.68, 2 at 3.75 and 1 at 3.80 Å) and 8 Br (4 at 3.69 and 4 at 4.05 Å) [RbI₄Br₈ cuboctahedron]", "Mo": "4 Br at 2.54 Å and 2 I at 2.81 Å [MoBr₄I₂ octahedron]", "I": "1 Mo at 2.81 Å and 4 Rb (1 at 3.68, 2 at 3.75 and 1 at 3.80 Å)", "Br": "1 Mo at 2.54 Å and 4 Rb (2 at 3.69 and 2 at 4.05 Å)"}, "lowest_mixture_of_other_formulas": [{"formula": "Rb3Mo2Br9", "space_group": "P6_3/mmc", "share_of_atoms": 0.691, "formation_energy_eV_per_atom": -1.406, "structure_is_from": "the Materials Project"}, {"formula": "RbI3", "space_group": "Pnma", "share_of_atoms": 0.222, "formation_energy_eV_per_atom": -0.905, "structure_is_from": "the Materials Project"}, {"formula": "MoI3", "space_group": "C2/m", "share_of_atoms": 0.049, "formation_energy_eV_per_atom": -0.493, "structure_is_by_analogy": true}, {"formula": "RbI", "space_group": "Fm-3m", "share_of_atoms": 0.037, "formation_energy_eV_per_atom": -1.71, "structure_is_from": "the Materials Project"}], "energy_above_that_mixture_meV_per_atom": 74}, "notes_on_the_results": {"notes": ["Occupations of the d shells' natural orbitals, out of 1 for each spin, with U = 2.7 eV on Mo: Mo, majority 0.99 × 2, 0.51, 0.50, 0.30 and minority 0.43, 0.41, 0.18, 0.13 × 2.", "The electrons with a U may settle in several states, and this is the lowest that a search found in this cell.", "The gap in r²SCAN+U+rVV10 may be too narrow, but a U on Mo or W can also open a gap in a crystal that is really a metal."]}, "run_times": {"relaxation_and_ground_state": ["The learned potential PET-MAD, first guess at the structure, which DFT may not use (9 atoms): 14 s on 4 vCPUs (AMD EPYC).", "r²SCAN+U+rVV10 single point, 8 runs: from 16 s (9 atoms, 48 k-points, light settings) to 35 s (9 atoms, 3×3×3 k-mesh, spin-polarised) on 4 vCPUs (Intel Xeon), summing to 3.5 min.", "r²SCAN+U+rVV10 single point, 6 runs (spin-polarised): from 7 s to 18 s (both of those: 18 atoms, 24 k-points, light settings) on 16 vCPUs, summing to 72 s.", "r²SCAN+U+rVV10 search for the lowest filling of the orbitals, 2 runs (spin-polarised, light settings): 68 s (18 atoms, 4 k-points) and 7.0 min (9 atoms, 2×2×2 k-mesh) on 4 vCPUs (Intel Xeon).", "r²SCAN+U+rVV10 relaxation, 4 runs (spin-polarised): from 10 s (9 atoms, 128 k-points, 2 steps) to 37 s (18 atoms, 64 k-points, 3 steps) on 16 vCPUs, summing to 93 s.", "r²SCAN+U+rVV10 single point with band energies, 3 runs (18 atoms, spin-polarised): from 14 s (64 k-points, bands at 35 k-points) to 25 s (64 k-points, bands at 96 k-points) on 16 vCPUs, summing to 61 s.", "r²SCAN+U+rVV10+SOC single point with band energies, 2 runs (18 atoms, 24 k-points): 27 s (bands at 13 k-points) and 29 s (with a search for the band edges over many further k-points) on 16 vCPUs (AMD EPYC).", "Together these used 2.0 vCPU-hours."]}}